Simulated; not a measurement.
{"formula": "Ba2Zn5Ga3", "space_group": "P-4m2", "property": "relaxed structure and formation energy", "method": {"name": "r²SCAN", "program": "dft", "known_error": "On alloys and other crystals with few anions or none in our tests, it missed measured formation enthalpies by 0.05 eV per atom and volumes by 1.5% on average. Its competing phases and elements may have used any of our builds. Put on one zero, their energies agreed within 0.13 meV per atom in nine of ten, but about one magnetic run in fifty ended in another state."}, "notes": ["A learned potential took the relaxation's first steps, and DFT finished it. No distortion of lower symmetry was looked for, except any that an order of spins or orbitals brings, so the crystal may be unstable against one.", "The hull is built from a list of measured and predicted phases of these elements, in the same method. Most of those were relaxed by a learned potential and then loosely by DFT, which in a few left the potential's cell as it was.", "The states at the Fermi level are averaged over about 0.1 eV.", "A label such as Zn1 counts that element's sites, in the structure's order.", "The formation energy is relative to bcc Ba, hcp Zn and α-Ga.", "Our list of phases has no other structure of this formula, so none was compared."], "values": {"formation_energy_eV_per_atom": -0.324, "energy_above_hull_meV_per_atom": 59, "cohesive_energy_eV_per_atom": 2.32, "band_gap_eV": 0.0, "states_at_fermi_level_per_eV_per_atom": 0.54, "unenhanced_sommerfeld_coefficient_mJ_per_K2_per_mol_of_atoms": 1.26, "density_g_per_cm3": 6.15, "volume_Å3_per_atom": 21.91, "magnetic_order": "none", "dimensions_of_bonding": 3, "is_polar": false, "nearest_neighbours_Å": {"Zn–Zn": 2.59, "Ga–Ga": 2.67, "Zn–Ga": 2.67, "Ba–Ga": 3.43}, "neighbours": {"Ba": "6 Ga (4 at 3.43 and 2 at 3.53 Å) and 10 Zn (4 at 3.48, 4 at 3.50 and 2 at 3.53 Å)", "Zn1 and Zn2": "8 Zn (4 at 2.59 and 4 at 3.18 Å) and 4 Ba at 3.50 Å", "Zn3": "8 Ga (4 at 2.67 and 4 at 3.18 Å) and 4 Ba at 3.53 Å [distorted cuboctahedron]", "Zn4": "4 Zn at 2.59 Å, 1 Ga at 2.68 Å and 4 Ba at 3.48 Å", "Ga1": "4 Ga at 2.67 Å, 4 Zn at 3.18 Å and 4 Ba at 3.53 Å [distorted cuboctahedron]", "Ga2": "3 Zn (2 at 2.67 and 1 at 2.68 Å), 2 Ga at 2.67 Å and 4 Ba at 3.43 Å"}, "lowest_mixture_of_other_formulas": [{"formula": "BaGa2", "space_group": "P6/mmm", "share_of_atoms": 0.45, "formation_energy_eV_per_atom": -0.577, "structure_is_from": "the Materials Project"}, {"formula": "BaZn13", "space_group": "Fm-3c", "share_of_atoms": 0.438, "formation_energy_eV_per_atom": -0.216, "structure_is_from": "the Materials Project"}, {"formula": "BaZn5", "space_group": "Cmcm", "share_of_atoms": 0.113, "formation_energy_eV_per_atom": -0.26, "structure_is_from": "the Materials Project"}], "energy_above_that_mixture_meV_per_atom": 59}, "structure": {"cell": {"a": 4.501, "c": 10.814}, "sites": [["Ba", "2g", 0, 0.5, 0.2484], ["Zn", "1a", 0, 0, 0], ["Zn", "1b", 0.5, 0.5, 0], ["Zn", "1c", 0.5, 0.5, 0.5], ["Zn", "2g", 0, 0.5, 0.8806], ["Ga", "1d", 0, 0, 0.5], ["Ga", "2g", 0, 0.5, 0.6324]], "relaxed_in": "r²SCAN", "before_relaxation": {"source": "a calculated one from the Alexandria database", "space_group": "P-4m2", "cell": {"a": 4.646, "c": 10.515}, "sites": [["Ba", "2g", 0, 0.5, 0.2489], ["Zn", "1a", 0, 0, 0], ["Zn", "1b", 0.5, 0.5, 0], ["Zn", "1c", 0.5, 0.5, 0.5], ["Zn", "2g", 0, 0.5, 0.8841], ["Ga", "1d", 0, 0, 0.5], ["Ga", "2g", 0, 0.5, 0.6341]]}}, "notes_on_the_results": {"notes": ["The relaxed crystal is itself among the listed phases, one from Alexandria.", "No lower state came from starting with parallel spins. The first, coarse run had moments, which died in the relaxation."]}, "run_times": {"relaxation_and_ground_state": ["The learned potential PET-MAD, first guess at the structure, which DFT may not use (10 atoms): 13 s on 4 vCPUs (Intel Xeon).", "r²SCAN single point, 5 runs (10 atoms): from 11 s (144 k-points, light settings) to 29 s (144 k-points, spin-polarised, light settings) on 4 vCPUs (AMD EPYC), summing to 1.7 min.", "r²SCAN relaxation (10 atoms, 192 k-points, spin-polarised, 6 steps): 34 s on 16 vCPUs (AMD EPYC).", "r²SCAN single point with band energies (10 atoms, 196 k-points, bands at 121 k-points): 13 s on 16 vCPUs (AMD EPYC).", "Together these used 20 vCPU-minutes."]}}